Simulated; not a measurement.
{"formula": "La2MoTe3O12", "space_group": "Pnma", "property": "infrared spectrum", "method": {"name": "r²SCAN, from the harmonic vibrations at Γ and the Born charges", "program": "dft", "known_error": "In our tests of r²SCAN on 200 measured infrared and Raman lines of 41 crystals, half of the frequencies were within 1.6% and nine in ten within 7%, soft ones worst, but no intensity was compared with a measurement."}, "notes": ["By symmetry, the optical modes are 30Ag + 24B1g + 30B2g + 24B3g, seen in Raman spectra alone; 29B1u + 23B2u + 29B3u, seen in infrared spectra alone; and 24Au, seen in neither.", "Only a few kinds of bond are examined in naming a mode's motion, so it may also stretch others.", "The lines are at their harmonic, transverse frequencies. Stability away from Γ wasn't calculated. Intensities are areas, averaged over directions and for a mole of the formula as it's written. A relative one has the largest as 100, and is null where symmetry forbids the line. Brackets give the direction of the field that is absorbed. Only the main shares of the kinetic energy are given.", "The values leave out spin–orbit coupling.", "The remaining notes are on the crystal's structure and ground state.", "In a wide-gap oxide of Ti, V, Nb, Ta, Mo or W, the gap in r²SCAN is typically 0 to 15% below the measured edge of absorption, by our tests."], "values": {"infrared_active_lines": 81, "strongest_line_cm-1": 681, "its_intensity_km_per_mol": 2436, "total_intensity_km_per_mol": 13191, "highest_polar_longitudinal_frequency_cm-1": 921, "lines": [{"frequency_cm-1": 27, "symmetry": "Au", "relative_intensity": null, "raman_active": false, "kinetic_energy": "Te 62%, La 20%, O 16%"}, {"frequency_cm-1": 34, "symmetry": "B3g", "relative_intensity": null, "raman_active": true, "kinetic_energy": "Te 70%, O 26%", "motion": "turns Te₃O₈ groups"}, {"frequency_cm-1": 40, "symmetry": "B1u (∥ c)", "relative_intensity": 0, "raman_active": false, "kinetic_energy": "Te 42%, O 24%, La 20%"}, {"frequency_cm-1": 43, "symmetry": "B2g", "relative_intensity": null, "raman_active": true, "kinetic_energy": "Te 39%, O 36%, Mo 19%"}, {"frequency_cm-1": 43, "symmetry": "B1g", "relative_intensity": null, "raman_active": true, "kinetic_energy": "Te 54%, La 25%, O 17%", "motion": "shifts Te₃O₈ groups"}, {"frequency_cm-1": 48, "symmetry": "B3g", "relative_intensity": null, "raman_active": true, "kinetic_energy": "O 56%, Te 24%"}, {"frequency_cm-1": 49, "symmetry": "B2u (∥ b)", "relative_intensity": 0, "raman_active": false, "kinetic_energy": "La 39%, Te 30%, O 23%"}, {"frequency_cm-1": 55, "symmetry": "Ag", "relative_intensity": null, "raman_active": true, "kinetic_energy": "Te 42%, La 33%, O 21%"}, {"frequency_cm-1": 57, "symmetry": "B2g", "relative_intensity": null, "raman_active": true, "kinetic_energy": "O 34%, Te 30%, Mo 20%"}, {"frequency_cm-1": 59, "symmetry": "B1u (∥ c)", "relative_intensity": 0, "raman_active": false, "kinetic_energy": "O 45%, Mo 24%, Te 22%"}, {"frequency_cm-1": 59, "symmetry": "Au", "relative_intensity": null, "raman_active": false, "kinetic_energy": "O 38%, La 31%, Mo 21%"}, {"frequency_cm-1": 63, "symmetry": "Au", "relative_intensity": null, "raman_active": false, "kinetic_energy": "Te 39%, La 34%, O 26%"}, {"frequency_cm-1": 64, "symmetry": "B1g", "relative_intensity": null, "raman_active": true, "kinetic_energy": "O 49%, Te 22%, Mo 18%"}, {"frequency_cm-1": 66, "symmetry": "Ag", "relative_intensity": null, "raman_active": true, "kinetic_energy": "Mo 31%, O 30%, Te 23%"}, {"frequency_cm-1": 69, "symmetry": "Au", "relative_intensity": null, "raman_active": false, "kinetic_energy": "Te 63%, O 18%, La 18%", "motion": "turns Te₃O₈ groups"}, {"frequency_cm-1": 71, "symmetry": "B1g", "relative_intensity": null, "raman_active": true, "kinetic_energy": "Te 66%, La 18%", "motion": "turns Te₃O₈ groups"}, {"frequency_cm-1": 72, "symmetry": "B3g", "relative_intensity": null, "raman_active": true, "kinetic_energy": "Te 53%, La 35%"}, {"frequency_cm-1": 73, "symmetry": "B3u (∥ a)", "relative_intensity": 3, "raman_active": false, "kinetic_energy": "O 44%, Mo 34%, Te 18%", "motion": "shifts MoO₄ groups"}, {"frequency_cm-1": 73, "symmetry": "B2u (∥ b)", "relative_intensity": 0, "raman_active": false, "kinetic_energy": "Te 67%, O 21%", "motion": "turns Te₃O₈ groups"}, {"frequency_cm-1": 76, "symmetry": "Ag", "relative_intensity": null, "raman_active": true, "kinetic_energy": "Mo 29%, Te 26%, O 24%"}, {"frequency_cm-1": 78, "symmetry": "B3u (∥ a)", "relative_intensity": 0, "raman_active": false, "kinetic_energy": "O 32%, Te 31%, Mo 27%"}, {"frequency_cm-1": 78, "symmetry": "B2g", "relative_intensity": null, "raman_active": true, "kinetic_energy": "Te 32%, O 29%, La 23%"}, {"frequency_cm-1": 83, "symmetry": "Au", "relative_intensity": null, "raman_active": false, "kinetic_energy": "O 49%, La 29%, Te 21%"}, {"frequency_cm-1": 83, "symmetry": "B1g", "relative_intensity": null, "raman_active": true, "kinetic_energy": "La 66%, Te 26%"}, {"frequency_cm-1": 84, "symmetry": "B1u (∥ c)", "relative_intensity": 0, "raman_active": false, "kinetic_energy": "O 42%, La 26%, Mo 19%"}, {"frequency_cm-1": 89, "symmetry": "B2g", "relative_intensity": null, "raman_active": true, "kinetic_energy": "O 37%, Mo 27%, Te 23%"}, {"frequency_cm-1": 90, "symmetry": "B2u (∥ b)", "relative_intensity": 1, "raman_active": false, "kinetic_energy": "Te 58%, O 34%", "motion": "turns Te₃O₈ groups"}, {"frequency_cm-1": 91, "symmetry": "B1u (∥ c)", "relative_intensity": 2, "raman_active": false, "kinetic_energy": "Te 58%, O 26%", "motion": "bends Te₃O₈ groups"}, {"frequency_cm-1": 93, "symmetry": "B2g", "relative_intensity": null, "raman_active": true, "kinetic_energy": "Te 50%, O 30%, La 19%"}, {"frequency_cm-1": 94, "symmetry": "Ag", "relative_intensity": null, "raman_active": true, "kinetic_energy": "O 33%, Mo 31%, Te 26%"}, {"frequency_cm-1": 95, "symmetry": "B3u (∥ a)", "relative_intensity": 0, "raman_active": false, "kinetic_energy": "Te 59%, La 21%", "motion": "shifts Te₃O₈ groups"}, {"frequency_cm-1": 102, "symmetry": "B3g", "relative_intensity": null, "raman_active": true, "kinetic_energy": "Te 33%, O 33%, La 27%"}, {"frequency_cm-1": 103, "symmetry": "B1u (∥ c)", "relative_intensity": 4, "raman_active": false, "kinetic_energy": "Te 39%, O 31%, La 17%"}, {"frequency_cm-1": 103, "symmetry": "Ag", "relative_intensity": null, "raman_active": true, "kinetic_energy": "Te 60%, O 32%", "motion": "bends Te₃O₈ groups"}, {"frequency_cm-1": 104, "symmetry": "B3g", "relative_intensity": null, "raman_active": true, "kinetic_energy": "La 42%, Mo 22%, O 22%"}, {"frequency_cm-1": 105, "symmetry": "B1g", "relative_intensity": null, "raman_active": true, "kinetic_energy": "La 46%, O 34%, Te 21%"}, {"frequency_cm-1": 106, "symmetry": "B2u (∥ b)", "relative_intensity": 0, "raman_active": false, "kinetic_energy": "O 45%, La 38%, Te 16%"}, {"frequency_cm-1": 106, "symmetry": "B3u (∥ a)", "relative_intensity": 0, "raman_active": false, "kinetic_energy": "Te 48%, O 25%, Mo 20%"}, {"frequency_cm-1": 108, "symmetry": "B2g", "relative_intensity": null, "raman_active": true, "kinetic_energy": "Te 46%, O 29%, La 21%"}, {"frequency_cm-1": 112, "symmetry": "B3u (∥ a)", "relative_intensity": 0, "raman_active": false, "kinetic_energy": "Te 46%, La 25%, O 25%", "motion": "bends Te₃O₈ groups"}, {"frequency_cm-1": 112, "symmetry": "Ag", "relative_intensity": null, "raman_active": true, "kinetic_energy": "Te 45%, O 25%, La 23%", "motion": "bends Te₃O₈ groups"}, {"frequency_cm-1": 112, "symmetry": "B2u (∥ b)", "relative_intensity": 1, "raman_active": false, "kinetic_energy": "La 67%, O 24%"}, {"frequency_cm-1": 113, "symmetry": "B3g", "relative_intensity": null, "raman_active": true, "kinetic_energy": "La 51%, Te 29%, O 16%"}, {"frequency_cm-1": 119, "symmetry": "B3g", "relative_intensity": null, "raman_active": true, "kinetic_energy": "La 76%, O 15%"}, {"frequency_cm-1": 119, "symmetry": "Au", "relative_intensity": null, "raman_active": false, "kinetic_energy": "La 55%, Te 23%, O 20%"}, {"frequency_cm-1": 120, "symmetry": "B2g", "relative_intensity": null, "raman_active": true, "kinetic_energy": "Te 42%, O 25%, Mo 24%"}, {"frequency_cm-1": 122, "symmetry": "Au", "relative_intensity": null, "raman_active": false, "kinetic_energy": "Te 32%, O 29%, Mo 22%"}, {"frequency_cm-1": 122, "symmetry": "B1g", "relative_intensity": null, "raman_active": true, "kinetic_energy": "O 33%, La 27%, Te 26%"}, {"frequency_cm-1": 123, "symmetry": "Ag", "relative_intensity": null, "raman_active": true, "kinetic_energy": "Te 58%, La 22%, O 18%"}, {"frequency_cm-1": 124, "symmetry": "B2u (∥ b)", "relative_intensity": 0, "raman_active": false, "kinetic_energy": "La 47%, O 24%, Te 23%"}, {"frequency_cm-1": 127, "symmetry": "B3u (∥ a)", "relative_intensity": 4, "raman_active": false, "kinetic_energy": "La 55%, O 33%"}, {"frequency_cm-1": 130, "symmetry": "B1u (∥ c)", "relative_intensity": 1, "raman_active": false, "kinetic_energy": "O 49%, Te 34%", "motion": "bends Te₃O₈ groups"}, {"frequency_cm-1": 132, "symmetry": "B1g", "relative_intensity": null, "raman_active": true, "kinetic_energy": "La 36%, Te 35%, O 23%"}, {"frequency_cm-1": 132, "symmetry": "Ag", "relative_intensity": null, "raman_active": true, "kinetic_energy": "La 45%, Te 27%, O 24%"}, {"frequency_cm-1": 133, "symmetry": "B3u (∥ a)", "relative_intensity": 4, "raman_active": false, "kinetic_energy": "Te 55%, La 26%, O 19%"}, {"frequency_cm-1": 137, "symmetry": "B2g", "relative_intensity": null, "raman_active": true, "kinetic_energy": "La 66%, Te 20%"}, {"frequency_cm-1": 138, "symmetry": "B1u (∥ c)", "relative_intensity": 2, "raman_active": false, "kinetic_energy": "La 41%, O 28%, Te 22%"}, {"frequency_cm-1": 140, "symmetry": "B3g", "relative_intensity": null, "raman_active": true, "kinetic_energy": "O 39%, Te 34%"}, {"frequency_cm-1": 144, "symmetry": "Au", "relative_intensity": null, "raman_active": false, "kinetic_energy": "La 44%, Te 26%, O 24%"}, {"frequency_cm-1": 146, "symmetry": "B2u (∥ b)", "relative_intensity": 2, "raman_active": false, "kinetic_energy": "O 48%, La 27%, Mo 19%"}, {"frequency_cm-1": 148, "symmetry": "B1g", "relative_intensity": null, "raman_active": true, "kinetic_energy": "O 52%, La 23%, Te 21%"}, {"frequency_cm-1": 148, "symmetry": "B1u (∥ c)", "relative_intensity": 0, "raman_active": false, "kinetic_energy": "Te 42%, La 33%, O 20%"}, {"frequency_cm-1": 149, "symmetry": "B3u (∥ a)", "relative_intensity": 3, "raman_active": false, "kinetic_energy": "Te 42%, La 29%, O 25%"}, {"frequency_cm-1": 150, "symmetry": "B2g", "relative_intensity": null, "raman_active": true, "kinetic_energy": "Te 62%, O 31%", "motion": "bends Te₃O₈ groups"}, {"frequency_cm-1": 153, "symmetry": "B2u (∥ b)", "relative_intensity": 9, "raman_active": false, "kinetic_energy": "O 41%, Te 35%, La 23%"}, {"frequency_cm-1": 153, "symmetry": "Ag", "relative_intensity": null, "raman_active": true, "kinetic_energy": "La 39%, Te 31%, O 25%"}, {"frequency_cm-1": 153, "symmetry": "B1u (∥ c)", "relative_intensity": 4, "raman_active": false, "kinetic_energy": "Te 38%, O 33%, La 21%"}, {"frequency_cm-1": 154, "symmetry": "Au", "relative_intensity": null, "raman_active": false, "kinetic_energy": "O 68%, La 23%", "motion": "bends Te₃O₈ groups"}, {"frequency_cm-1": 161, "symmetry": "B3g", "relative_intensity": null, "raman_active": true, "kinetic_energy": "O 72%, Te 25%", "motion": "bends Te₃O₈ groups"}, {"frequency_cm-1": 162, "symmetry": "B2g", "relative_intensity": null, "raman_active": true, "kinetic_energy": "O 75%"}, {"frequency_cm-1": 168, "symmetry": "B1u (∥ c)", "relative_intensity": 8, "raman_active": false, "kinetic_energy": "O 53%, La 34%"}, {"frequency_cm-1": 169, "symmetry": "B2g", "relative_intensity": null, "raman_active": true, "kinetic_energy": "O 41%, La 40%"}, {"frequency_cm-1": 170, "symmetry": "B1g", "relative_intensity": null, "raman_active": true, "kinetic_energy": "O 40%, La 28%, Te 26%"}, {"frequency_cm-1": 171, "symmetry": "B3u (∥ a)", "relative_intensity": 0, "raman_active": false, "kinetic_energy": "O 60%, Te 26%"}, {"frequency_cm-1": 171, "symmetry": "Au", "relative_intensity": null, "raman_active": false, "kinetic_energy": "O 49%, Te 35%"}, {"frequency_cm-1": 173, "symmetry": "B1u (∥ c)", "relative_intensity": 0, "raman_active": false, "kinetic_energy": "O 58%, Te 26%"}, {"frequency_cm-1": 173, "symmetry": "Ag", "relative_intensity": null, "raman_active": true, "kinetic_energy": "O 55%, La 31%"}, {"frequency_cm-1": 175, "symmetry": "Ag", "relative_intensity": null, "raman_active": true, "kinetic_energy": "O 51%, Te 35%"}, {"frequency_cm-1": 176, "symmetry": "B2g", "relative_intensity": null, "raman_active": true, "kinetic_energy": "O 48%, La 40%"}, {"frequency_cm-1": 178, "symmetry": "B2u (∥ b)", "relative_intensity": 9, "raman_active": false, "kinetic_energy": "O 75%, Te 18%"}, {"frequency_cm-1": 181, "symmetry": "B3u (∥ a)", "relative_intensity": 2, "raman_active": false, "kinetic_energy": "La 51%, Te 26%, O 22%"}, {"frequency_cm-1": 182, "symmetry": "B3g", "relative_intensity": null, "raman_active": true, "kinetic_energy": "O 47%, Te 23%, La 23%"}, {"frequency_cm-1": 186, "symmetry": "B1g", "relative_intensity": null, "raman_active": true, "kinetic_energy": "O 82%", "motion": "bends Te₃O₈ groups"}, {"frequency_cm-1": 191, "symmetry": "B2u (∥ b)", "relative_intensity": 0, "raman_active": false, "kinetic_energy": "O 62%, Te 25%", "motion": "bends Te₃O₈ groups"}, {"frequency_cm-1": 191, "symmetry": "Ag", "relative_intensity": null, "raman_active": true, "kinetic_energy": "O 70%, La 21%", "motion": "bends Te₃O₈ groups"}, {"frequency_cm-1": 193, "symmetry": "B3u (∥ a)", "relative_intensity": 0, "raman_active": false, "kinetic_energy": "O 82%", "motion": "bends Te₃O₈ groups"}, {"frequency_cm-1": 205, "symmetry": "Au", "relative_intensity": null, "raman_active": false, "kinetic_energy": "O 78%, Te 19%"}, {"frequency_cm-1": 211, "symmetry": "B1g", "relative_intensity": null, "raman_active": true, "kinetic_energy": "O 72%, Te 25%", "motion": "bends Te₃O₈ groups"}, {"frequency_cm-1": 213, "symmetry": "B3u (∥ a)", "relative_intensity": 1, "raman_active": false, "kinetic_energy": "O 87%"}, {"frequency_cm-1": 214, "symmetry": "B2g", "relative_intensity": null, "raman_active": true, "kinetic_energy": "O 50%, Te 31%, La 19%", "motion": "bends Te₃O₈ groups"}, {"frequency_cm-1": 216, "symmetry": "B1u (∥ c)", "relative_intensity": 2, "raman_active": false, "kinetic_energy": "O 51%, Te 26%, La 22%", "motion": "bends Te₃O₈ groups"}, {"frequency_cm-1": 216, "symmetry": "B2u (∥ b)", "relative_intensity": 2, "raman_active": false, "kinetic_energy": "O 85%", "motion": "turns MoO₄ groups"}, {"frequency_cm-1": 217, "symmetry": "Au", "relative_intensity": null, "raman_active": false, "kinetic_energy": "O 91%", "motion": "turns MoO₄ groups"}, {"frequency_cm-1": 218, "symmetry": "B3g", "relative_intensity": null, "raman_active": true, "kinetic_energy": "O 88%", "motion": "turns MoO₄ groups"}, {"frequency_cm-1": 219, "symmetry": "B1g", "relative_intensity": null, "raman_active": true, "kinetic_energy": "O 87%", "motion": "turns MoO₄ groups"}, {"frequency_cm-1": 230, "symmetry": "Ag", "relative_intensity": null, "raman_active": true, "kinetic_energy": "O 74%", "motion": "stretches La–O"}, {"frequency_cm-1": 232, "symmetry": "B3g", "relative_intensity": null, "raman_active": true, "kinetic_energy": "O 87%", "motion": "bends Te₃O₈ groups"}, {"frequency_cm-1": 234, "symmetry": "B1u (∥ c)", "relative_intensity": 9, "raman_active": false, "kinetic_energy": "O 86%", "motion": "stretches La–O"}, {"frequency_cm-1": 238, "symmetry": "Ag", "relative_intensity": null, "raman_active": true, "kinetic_energy": "O 87%", "motion": "bends Te₃O₈ groups"}, {"frequency_cm-1": 241, "symmetry": "B3u (∥ a)", "relative_intensity": 0, "raman_active": false, "kinetic_energy": "O 81%", "motion": "bends Te₃O₈ groups"}, {"frequency_cm-1": 243, "symmetry": "B1g", "relative_intensity": null, "raman_active": true, "kinetic_energy": "O 89%", "motion": "bends Te₃O₈ groups"}, {"frequency_cm-1": 245, "symmetry": "B2u (∥ b)", "relative_intensity": 0, "raman_active": false, "kinetic_energy": "O 93%", "motion": "bends Te₃O₈ groups"}, {"frequency_cm-1": 247, "symmetry": "Au", "relative_intensity": null, "raman_active": false, "kinetic_energy": "O 90%", "motion": "bends Te₃O₈ groups"}, {"frequency_cm-1": 251, "symmetry": "B2g", "relative_intensity": null, "raman_active": true, "kinetic_energy": "O 91%", "motion": "stretches La–O"}, {"frequency_cm-1": 257, "symmetry": "Ag", "relative_intensity": null, "raman_active": true, "kinetic_energy": "O 84%", "motion": "bends Te₃O₈ groups"}, {"frequency_cm-1": 258, "symmetry": "B1u (∥ c)", "relative_intensity": 3, "raman_active": false, "kinetic_energy": "O 85%", "motion": "bends Te₃O₈ groups"}, {"frequency_cm-1": 259, "symmetry": "B3g", "relative_intensity": null, "raman_active": true, "kinetic_energy": "O 87%", "motion": "bends Te₃O₈ groups"}, {"frequency_cm-1": 266, "symmetry": "B3u (∥ a)", "relative_intensity": 10, "raman_active": false, "kinetic_energy": "O 85%", "motion": "bends Te₃O₈ groups"}, {"frequency_cm-1": 268, "symmetry": "B2g", "relative_intensity": null, "raman_active": true, "kinetic_energy": "O 77%, Te 16%", "motion": "bends Te₃O₈ groups"}, {"frequency_cm-1": 278, "symmetry": "B2u (∥ b)", "relative_intensity": 8, "raman_active": false, "kinetic_energy": "O 97%", "motion": "bends Te₃O₈ groups"}, {"frequency_cm-1": 278, "symmetry": "Au", "relative_intensity": null, "raman_active": false, "kinetic_energy": "O 96%", "motion": "bends Te₃O₈ groups"}, {"frequency_cm-1": 297, "symmetry": "B3u (∥ a)", "relative_intensity": 0, "raman_active": false, "kinetic_energy": "O 95%", "motion": "bends Te₃O₈ groups"}, {"frequency_cm-1": 300, "symmetry": "Ag", "relative_intensity": null, "raman_active": true, "kinetic_energy": "O 89%", "motion": "bends Te₃O₈ groups"}, {"frequency_cm-1": 300, "symmetry": "B3g", "relative_intensity": null, "raman_active": true, "kinetic_energy": "O 88%", "motion": "bends Te₃O₈ groups"}, {"frequency_cm-1": 301, "symmetry": "B1g", "relative_intensity": null, "raman_active": true, "kinetic_energy": "O 91%"}, {"frequency_cm-1": 305, "symmetry": "B1u (∥ c)", "relative_intensity": 9, "raman_active": false, "kinetic_energy": "O 93%", "motion": "bends Te₃O₈ groups"}, {"frequency_cm-1": 310, "symmetry": "B3g", "relative_intensity": null, "raman_active": true, "kinetic_energy": "O 93%", "motion": "stretches La–O"}, {"frequency_cm-1": 310, "symmetry": "B3u (∥ a)", "relative_intensity": 1, "raman_active": false, "kinetic_energy": "O 89%", "motion": "bends MoO₄ groups"}, {"frequency_cm-1": 315, "symmetry": "Ag", "relative_intensity": null, "raman_active": true, "kinetic_energy": "O 87%", "motion": "bends MoO₄ groups"}, {"frequency_cm-1": 316, "symmetry": "B2u (∥ b)", "relative_intensity": 3, "raman_active": false, "kinetic_energy": "O 94%", "motion": "bends MoO₄ groups"}, {"frequency_cm-1": 317, "symmetry": "B2g", "relative_intensity": null, "raman_active": true, "kinetic_energy": "O 93%"}, {"frequency_cm-1": 318, "symmetry": "B1u (∥ c)", "relative_intensity": 0, "raman_active": false, "kinetic_energy": "O 89%", "motion": "bends MoO₄ groups"}, {"frequency_cm-1": 319, "symmetry": "Ag", "relative_intensity": null, "raman_active": true, "kinetic_energy": "O 92%", "motion": "bends MoO₄ groups"}, {"frequency_cm-1": 319, "symmetry": "B1g", "relative_intensity": null, "raman_active": true, "kinetic_energy": "O 94%", "motion": "bends MoO₄ groups"}, {"frequency_cm-1": 319, "symmetry": "Au", "relative_intensity": null, "raman_active": false, "kinetic_energy": "O 95%", "motion": "bends MoO₄ groups"}, {"frequency_cm-1": 322, "symmetry": "B3u (∥ a)", "relative_intensity": 0, "raman_active": false, "kinetic_energy": "O 93%", "motion": "bends MoO₄ groups"}, {"frequency_cm-1": 324, "symmetry": "B1u (∥ c)", "relative_intensity": 3, "raman_active": false, "kinetic_energy": "O 90%", "motion": "bends MoO₄ groups"}, {"frequency_cm-1": 325, "symmetry": "Au", "relative_intensity": null, "raman_active": false, "kinetic_energy": "O 90%", "motion": "stretches La–O"}, {"frequency_cm-1": 326, "symmetry": "B2g", "relative_intensity": null, "raman_active": true, "kinetic_energy": "O 89%", "motion": "bends MoO₄ groups"}, {"frequency_cm-1": 329, "symmetry": "B3g", "relative_intensity": null, "raman_active": true, "kinetic_energy": "O 97%"}, {"frequency_cm-1": 329, "symmetry": "B3u (∥ a)", "relative_intensity": 7, "raman_active": false, "kinetic_energy": "O 86%", "motion": "bends Te₃O₈ groups"}, {"frequency_cm-1": 331, "symmetry": "B2g", "relative_intensity": null, "raman_active": true, "kinetic_energy": "O 91%"}, {"frequency_cm-1": 336, "symmetry": "B1g", "relative_intensity": null, "raman_active": true, "kinetic_energy": "O 94%", "motion": "bends Te₃O₈ groups"}, {"frequency_cm-1": 337, "symmetry": "Au", "relative_intensity": null, "raman_active": false, "kinetic_energy": "O 93%", "motion": "bends Te₃O₈ groups"}, {"frequency_cm-1": 338, "symmetry": "Ag", "relative_intensity": null, "raman_active": true, "kinetic_energy": "O 90%", "motion": "bends Te₃O₈ groups"}, {"frequency_cm-1": 344, "symmetry": "B2u (∥ b)", "relative_intensity": 0, "raman_active": false, "kinetic_energy": "O 95%", "motion": "bends MoO₄ groups"}, {"frequency_cm-1": 346, "symmetry": "B3g", "relative_intensity": null, "raman_active": true, "kinetic_energy": "O 85%", "motion": "bends MoO₄ groups"}, {"frequency_cm-1": 348, "symmetry": "B2u (∥ b)", "relative_intensity": 7, "raman_active": false, "kinetic_energy": "O 94%", "motion": "bends Te₃O₈ groups"}, {"frequency_cm-1": 348, "symmetry": "B1g", "relative_intensity": null, "raman_active": true, "kinetic_energy": "O 86%", "motion": "stretches La–O"}, {"frequency_cm-1": 351, "symmetry": "B1u (∥ c)", "relative_intensity": 3, "raman_active": false, "kinetic_energy": "O 92%", "motion": "bends Te₃O₈ groups"}, {"frequency_cm-1": 352, "symmetry": "B2g", "relative_intensity": null, "raman_active": true, "kinetic_energy": "O 91%", "motion": "bends MoO₄ groups"}, {"frequency_cm-1": 358, "symmetry": "B1u (∥ c)", "relative_intensity": 0, "raman_active": false, "kinetic_energy": "O 89%", "motion": "bends MoO₄ groups"}, {"frequency_cm-1": 358, "symmetry": "B2u (∥ b)", "relative_intensity": 44, "raman_active": false, "kinetic_energy": "O 87%", "motion": "bends Te₃O₈ groups"}, {"frequency_cm-1": 358, "symmetry": "Ag", "relative_intensity": null, "raman_active": true, "kinetic_energy": "O 89%", "motion": "bends MoO₄ groups"}, {"frequency_cm-1": 360, "symmetry": "Au", "relative_intensity": null, "raman_active": false, "kinetic_energy": "O 87%", "motion": "bends Te₃O₈ groups"}, {"frequency_cm-1": 362, "symmetry": "B2g", "relative_intensity": null, "raman_active": true, "kinetic_energy": "O 91%", "motion": "bends Te₃O₈ groups"}, {"frequency_cm-1": 368, "symmetry": "B1g", "relative_intensity": null, "raman_active": true, "kinetic_energy": "O 97%", "motion": "bends Te₃O₈ groups"}, {"frequency_cm-1": 368, "symmetry": "B3u (∥ a)", "relative_intensity": 0, "raman_active": false, "kinetic_energy": "O 88%", "motion": "bends MoO₄ groups"}, {"frequency_cm-1": 381, "symmetry": "B3g", "relative_intensity": null, "raman_active": true, "kinetic_energy": "O 98%", "motion": "bends Te₃O₈ groups"}, {"frequency_cm-1": 385, "symmetry": "Au", "relative_intensity": null, "raman_active": false, "kinetic_energy": "O 96%", "motion": "bends Te₃O₈ groups"}, {"frequency_cm-1": 396, "symmetry": "B2u (∥ b)", "relative_intensity": 26, "raman_active": false, "kinetic_energy": "O 95%", "motion": "bends Te₃O₈ groups"}, {"frequency_cm-1": 398, "symmetry": "Ag", "relative_intensity": null, "raman_active": true, "kinetic_energy": "O 95%", "motion": "bends Te₃O₈ groups"}, {"frequency_cm-1": 404, "symmetry": "B3g", "relative_intensity": null, "raman_active": true, "kinetic_energy": "O 93%", "motion": "bends Te₃O₈ groups"}, {"frequency_cm-1": 416, "symmetry": "B3u (∥ a)", "relative_intensity": 12, "raman_active": false, "kinetic_energy": "O 95%", "motion": "bends Te₃O₈ groups"}, {"frequency_cm-1": 419, "symmetry": "B1g", "relative_intensity": null, "raman_active": true, "kinetic_energy": "O 92%", "motion": "bends Te₃O₈ groups"}, {"frequency_cm-1": 423, "symmetry": "B2g", "relative_intensity": null, "raman_active": true, "kinetic_energy": "O 97%", "motion": "bends Te₃O₈ groups"}, {"frequency_cm-1": 429, "symmetry": "B1u (∥ c)", "relative_intensity": 0, "raman_active": false, "kinetic_energy": "O 90%"}, {"frequency_cm-1": 432, "symmetry": "B1g", "relative_intensity": null, "raman_active": true, "kinetic_energy": "O 92%", "motion": "bends Te₃O₈ groups"}, {"frequency_cm-1": 434, "symmetry": "B3g", "relative_intensity": null, "raman_active": true, "kinetic_energy": "O 92%", "motion": "bends Te₃O₈ groups"}, {"frequency_cm-1": 434, "symmetry": "B2u (∥ b)", "relative_intensity": 3, "raman_active": false, "kinetic_energy": "O 90%", "motion": "bends Te₃O₈ groups"}, {"frequency_cm-1": 439, "symmetry": "B1u (∥ c)", "relative_intensity": 2, "raman_active": false, "kinetic_energy": "O 94%", "motion": "bends Te₃O₈ groups"}, {"frequency_cm-1": 440, "symmetry": "B2g", "relative_intensity": null, "raman_active": true, "kinetic_energy": "O 91%", "motion": "bends Te₃O₈ groups"}, {"frequency_cm-1": 443, "symmetry": "Ag", "relative_intensity": null, "raman_active": true, "kinetic_energy": "O 93%", "motion": "stretches La–O"}, {"frequency_cm-1": 449, "symmetry": "B3u (∥ a)", "relative_intensity": 6, "raman_active": false, "kinetic_energy": "O 90%"}, {"frequency_cm-1": 453, "symmetry": "Au", "relative_intensity": null, "raman_active": false, "kinetic_energy": "O 91%", "motion": "bends Te₃O₈ groups"}, {"frequency_cm-1": 636, "symmetry": "Ag", "relative_intensity": null, "raman_active": true, "kinetic_energy": "O 90%", "motion": "stretches Te–O"}, {"frequency_cm-1": 640, "symmetry": "B2g", "relative_intensity": null, "raman_active": true, "kinetic_energy": "O 90%", "motion": "stretches Te–O"}, {"frequency_cm-1": 643, "symmetry": "B3u (∥ a)", "relative_intensity": 36, "raman_active": false, "kinetic_energy": "O 90%", "motion": "stretches Te–O"}, {"frequency_cm-1": 645, "symmetry": "B1u (∥ c)", "relative_intensity": 6, "raman_active": false, "kinetic_energy": "O 90%", "motion": "stretches Te–O"}, {"frequency_cm-1": 646, "symmetry": "B1g", "relative_intensity": null, "raman_active": true, "kinetic_energy": "O 92%", "motion": "stretches Te–O"}, {"frequency_cm-1": 646, "symmetry": "B2u (∥ b)", "relative_intensity": 8, "raman_active": false, "kinetic_energy": "O 92%", "motion": "stretches Te–O"}, {"frequency_cm-1": 653, "symmetry": "B3g", "relative_intensity": null, "raman_active": true, "kinetic_energy": "O 92%", "motion": "stretches Te–O"}, {"frequency_cm-1": 659, "symmetry": "Au", "relative_intensity": null, "raman_active": false, "kinetic_energy": "O 92%", "motion": "stretches Te–O"}, {"frequency_cm-1": 663, "symmetry": "Ag", "relative_intensity": null, "raman_active": true, "kinetic_energy": "O 89%", "motion": "stretches Te–O antisymmetrically"}, {"frequency_cm-1": 664, "symmetry": "B3u (∥ a)", "relative_intensity": 14, "raman_active": false, "kinetic_energy": "O 88%", "motion": "stretches Te–O antisymmetrically"}, {"frequency_cm-1": 681, "symmetry": "B1u (∥ c)", "relative_intensity": 100, "raman_active": false, "kinetic_energy": "O 89%", "motion": "stretches Te–O antisymmetrically"}, {"frequency_cm-1": 685, "symmetry": "Au", "relative_intensity": null, "raman_active": false, "kinetic_energy": "O 90%", "motion": "stretches Te–O antisymmetrically"}, {"frequency_cm-1": 687, "symmetry": "B2g", "relative_intensity": null, "raman_active": true, "kinetic_energy": "O 89%", "motion": "stretches Te–O antisymmetrically"}, {"frequency_cm-1": 694, "symmetry": "B1u (∥ c)", "relative_intensity": 4, "raman_active": false, "kinetic_energy": "O 88%", "motion": "stretches Te–O antisymmetrically"}, {"frequency_cm-1": 699, "symmetry": "B2u (∥ b)", "relative_intensity": 0, "raman_active": false, "kinetic_energy": "O 89%", "motion": "stretches Te–O antisymmetrically"}, {"frequency_cm-1": 701, "symmetry": "B1g", "relative_intensity": null, "raman_active": true, "kinetic_energy": "O 90%", "motion": "stretches Te–O antisymmetrically"}, {"frequency_cm-1": 702, "symmetry": "Ag", "relative_intensity": null, "raman_active": true, "kinetic_energy": "O 89%", "motion": "stretches Te–O antisymmetrically"}, {"frequency_cm-1": 707, "symmetry": "B3u (∥ a)", "relative_intensity": 5, "raman_active": false, "kinetic_energy": "O 87%", "motion": "stretches Te–O antisymmetrically"}, {"frequency_cm-1": 714, "symmetry": "B3g", "relative_intensity": null, "raman_active": true, "kinetic_energy": "O 90%", "motion": "stretches Te–O antisymmetrically"}, {"frequency_cm-1": 739, "symmetry": "B2g", "relative_intensity": null, "raman_active": true, "kinetic_energy": "O 88%", "motion": "stretches Te–O antisymmetrically"}, {"frequency_cm-1": 748, "symmetry": "B1u (∥ c)", "relative_intensity": 2, "raman_active": false, "kinetic_energy": "O 93%", "motion": "stretches Te–O"}, {"frequency_cm-1": 748, "symmetry": "B3u (∥ a)", "relative_intensity": 3, "raman_active": false, "kinetic_energy": "O 92%", "motion": "stretches Te–O"}, {"frequency_cm-1": 750, "symmetry": "Ag", "relative_intensity": null, "raman_active": true, "kinetic_energy": "O 90%", "motion": "stretches Te–O"}, {"frequency_cm-1": 750, "symmetry": "B2g", "relative_intensity": null, "raman_active": true, "kinetic_energy": "O 91%", "motion": "stretches Te–O"}, {"frequency_cm-1": 752, "symmetry": "B2u (∥ b)", "relative_intensity": 19, "raman_active": false, "kinetic_energy": "O 92%", "motion": "stretches Te–O"}, {"frequency_cm-1": 757, "symmetry": "B1u (∥ c)", "relative_intensity": 0, "raman_active": false, "kinetic_energy": "O 92%", "motion": "stretches Te–O"}, {"frequency_cm-1": 758, "symmetry": "Au", "relative_intensity": null, "raman_active": false, "kinetic_energy": "O 93%", "motion": "stretches Te–O"}, {"frequency_cm-1": 761, "symmetry": "B3u (∥ a)", "relative_intensity": 14, "raman_active": false, "kinetic_energy": "O 92%", "motion": "stretches Te–O"}, {"frequency_cm-1": 765, "symmetry": "Ag", "relative_intensity": null, "raman_active": true, "kinetic_energy": "O 91%", "motion": "stretches Te–O"}, {"frequency_cm-1": 768, "symmetry": "B3g", "relative_intensity": null, "raman_active": true, "kinetic_energy": "O 93%", "motion": "stretches Te–O"}, {"frequency_cm-1": 768, "symmetry": "B2g", "relative_intensity": null, "raman_active": true, "kinetic_energy": "O 92%", "motion": "stretches Te–O"}, {"frequency_cm-1": 773, "symmetry": "B1g", "relative_intensity": null, "raman_active": true, "kinetic_energy": "O 93%", "motion": "stretches Te–O"}, {"frequency_cm-1": 797, "symmetry": "Ag", "relative_intensity": null, "raman_active": true, "kinetic_energy": "O 82%, Mo 16%", "motion": "stretches Mo–O antisymmetrically"}, {"frequency_cm-1": 797, "symmetry": "B2g", "relative_intensity": null, "raman_active": true, "kinetic_energy": "O 82%, Mo 15%", "motion": "stretches Mo–O antisymmetrically"}, {"frequency_cm-1": 810, "symmetry": "B1u (∥ c)", "relative_intensity": 18, "raman_active": false, "kinetic_energy": "O 83%, Mo 15%", "motion": "stretches Mo–O antisymmetrically"}, {"frequency_cm-1": 815, "symmetry": "Au", "relative_intensity": null, "raman_active": false, "kinetic_energy": "O 79%, Mo 21%", "motion": "stretches Mo–O antisymmetrically"}, {"frequency_cm-1": 824, "symmetry": "B3g", "relative_intensity": null, "raman_active": true, "kinetic_energy": "O 79%, Mo 20%", "motion": "stretches Mo–O antisymmetrically"}, {"frequency_cm-1": 833, "symmetry": "B3u (∥ a)", "relative_intensity": 9, "raman_active": false, "kinetic_energy": "O 84%", "motion": "stretches Mo–O antisymmetrically"}, {"frequency_cm-1": 836, "symmetry": "B2u (∥ b)", "relative_intensity": 51, "raman_active": false, "kinetic_energy": "O 80%, Mo 19%", "motion": "stretches Mo–O antisymmetrically"}, {"frequency_cm-1": 848, "symmetry": "B1g", "relative_intensity": null, "raman_active": true, "kinetic_energy": "O 79%, Mo 21%", "motion": "stretches Mo–O antisymmetrically"}, {"frequency_cm-1": 851, "symmetry": "Ag", "relative_intensity": null, "raman_active": true, "kinetic_energy": "O 82%, Mo 17%", "motion": "stretches Mo–O antisymmetrically"}, {"frequency_cm-1": 853, "symmetry": "B1u (∥ c)", "relative_intensity": 6, "raman_active": false, "kinetic_energy": "O 81%, Mo 19%", "motion": "stretches Mo–O antisymmetrically"}, {"frequency_cm-1": 855, "symmetry": "B3u (∥ a)", "relative_intensity": 18, "raman_active": false, "kinetic_energy": "O 80%, Mo 19%", "motion": "stretches Mo–O antisymmetrically"}, {"frequency_cm-1": 859, "symmetry": "B2g", "relative_intensity": null, "raman_active": true, "kinetic_energy": "O 82%, Mo 17%", "motion": "stretches Mo–O antisymmetrically"}, {"frequency_cm-1": 919, "symmetry": "B3u (∥ a)", "relative_intensity": 2, "raman_active": false, "kinetic_energy": "O 98%", "motion": "stretches Mo–O symmetrically"}, {"frequency_cm-1": 919, "symmetry": "Ag", "relative_intensity": null, "raman_active": true, "kinetic_energy": "O 98%", "motion": "stretches Mo–O symmetrically"}, {"frequency_cm-1": 919, "symmetry": "B1u (∥ c)", "relative_intensity": 0, "raman_active": false, "kinetic_energy": "O 98%", "motion": "stretches Mo–O symmetrically"}, {"frequency_cm-1": 919, "symmetry": "B2g", "relative_intensity": null, "raman_active": true, "kinetic_energy": "O 98%", "motion": "stretches Mo–O symmetrically"}]}, "structure": {"cell": {"a": 7.378, "b": 11.71, "c": 13.64}, "sites": [["La", "8d", 0.0944, 0.084, 0.1303], ["Mo", "4c", 0.3566, 0.25, 0.5952], ["Te", "4c", 0.0345, 0.25, 0.3801], ["Te", "8d", 0.1563, 0.5446, 0.3785], ["O", "4c", 0.0126, 0.25, 0.2433], ["O", "4c", 0.1215, 0.25, 0.5834], ["O", "4c", 0.2886, 0.25, 0.0873], ["O", "4c", 0.4503, 0.25, 0.4737], ["O", "8d", 0.0246, 0.5684, 0.6003], ["O", "8d", 0.0719, 0.6274, 0.1609], ["O", "8d", 0.1764, -0.0024, 0.9725], ["O", "8d", 0.2271, 0.5406, 0.7813]], "relaxed_in": "r²SCAN", "starting_structure": "a measured one from the Crystallography Open Database"}, "ground_state": {"method": "r²SCAN", "program": "dft", "energy_above_hull_meV_per_atom": 0, "magnetic_order": "none"}, "notes_on_the_results": {"notes": ["The Born charges, as means over directions and each element's atoms, are 4.51 for La, 4.15 for Mo, 3.43 for Te and −1.96 for O. A line's dipole needn't follow from the mean Born charges, since their principal values run from 2.34 to 5.53 for Te and from −4.10 to −0.82 for O."]}, "run_times": {"this_property": ["r²SCAN DFPT Γ-point phonons, permittivity and Born charges with their ground state (72 atoms, 12 k-points, further k-points of its own for the field's response): 15 s on one H100 GPU."]}}